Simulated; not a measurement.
{"formula": "Sr3Pd20P6", "space_group": "Fm-3m", "property": "optical response and colour of a metal", "method": {"name": "r²SCAN", "program": "dft", "known_error": "In our tests on 21 metals, its reflectance near 633 nm missed the measured one by 4 percentage points in the median, but by 19 to 28 in copper, TiN and AuAl₂, and in an earlier test by 38 in VN."}, "notes": ["The spectrum is that of independent particles, without local fields or spin–orbit coupling. The free electrons' damping isn't calculated, but taken as 0.1 eV. The transitions between bands are smeared by 0.1 eV, and their lifetimes, which would smooth peaks and dips, are left out.", "A reflectance is a flat surface's at normal incidence, and the colour is that of its mirror reflection in daylight. They and ε are means over polarisations. The film is free-standing and has that mean ε, and the sunlight is AM1.5G. The sphere is far smaller than the wavelength, and a value for a range is a mean over photon energy.", "The lowest plasmon is taken as the first energy at which ε₁ rises through zero with an ε₂ under 2, or under 5 if that zero is sharp. The strongest peak of energy loss can lie far higher. Over 8 eV ε₁ often grazes zero, so the plasmon can be many eV wide, and another zero could have counted. Its energy hasn't been tested against measurement."], "structure": {"cell": {"a": 12.303}, "sites": [["Sr", "4a", 0, 0, 0], ["Sr", "8c", 0.25, 0.25, 0.25], ["Pd", "32f", 0.3878, 0.3878, 0.3878], ["Pd", "48h", 0, 0.1737, 0.1737], ["P", "24e", 0.2628, 0, 0]], "relaxed_in": "r²SCAN", "starting_structure": "a calculated one from the Alexandria database"}, "values": {"unscreened_plasma_energy_of_free_electrons_eV": 2.71, "lowest_plasmon_eV": 15.77, "interband_onset_eV": null, "reflectance_percent": {"450 nm": 42, "550 nm": 49, "633 nm": 53, "650 nm": 53}, "permittivity_at_633_nm": {"ε1": -2.9, "ε2": 15}, "interband_ε2": {"0.5 eV": 86, "0.75 eV": 47, "1 eV": 34, "1.25 eV": 21, "1.5 eV": 20, "2 eV": 14, "3 eV": 9.1, "5 eV": 5.3}, "plasmonic_quality_−ε1/ε2_at_633_nm": 0.2, "colour_CIELAB": {"L*": 75, "a*": 2, "b*": 7, "C*": 7}, "sunlight_absorbed_by_an_opaque_piece_percent": 44, "daylight_through_a_10_nm_film_percent": 35, "absorption_of_a_small_sphere_in_water_um2_per_um3": {"400 to 700 nm": 22, "700 to 1350 nm": 6.7}, "mean_interband_ε2_from_800_to_2500_nm": 37}, "ground_state": {"method": "r²SCAN", "program": "dft", "energy_above_hull_meV_per_atom": 35, "magnetic_order": "none"}, "notes_on_the_results": {"notes": ["The mean ε₁ first rises through zero at 2.48 eV, but with an ε₂ of 10 that is too damped to count as a plasmon. The lowest zero that is sharp, or has little loss, is the plasmon at 15.77 eV.", "The mean ε₂ of the transitions between bands is already over 1 at 0.3 eV, the lowest energy that is looked at, so no onset is given. A clear window, in which it stays under 1 just above the plasmon, is looked for only where the plasmon lies under 5 eV.", "The absorption of a small sphere of it in water has no strong, clear peak between 0.5 and 5 eV, but rises to 66 μm² per μm³ by 5 eV. The sphere's plasmon needs ε₁ near −3.5 and a small ε₂."]}, "run_times": {"this_property": ["r²SCAN single point with independent-particle optics (29 atoms, 5×5×5 k-mesh, 466 bands, k·p interpolation between the k-points): 8.2 min on 4 vCPUs (Intel Xeon)."]}}